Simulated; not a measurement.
{"formula": "WNi4Pt3", "space_group": "C2/m", "property": "Bader charges", "method": {"name": "r²SCAN, with Bader's analysis of the density", "program": "our DFT code", "known_error": "In our tests on over 100 crystals, our DFT code's and VASP's mean charges of an element differed by 0.01 e in the median, and by about 0.3 e at most, in perchlorates, where our DFT code's match a calculation with all the electrons."}, "notes": ["Sites are numbered by element in the order of the structure's list, and are given only where an element's atoms differ by 0.05 e or more.", "A Bader charge is not an oxidation state: in a salt it's usually smaller, and in an alloy it also counts how the atoms share the space.", "Our own script averages the atoms' charges, and gives any maximum of the density on a bond between two like atoms of a non-metal or metalloid to those atoms.", "Electrons between the atoms, as in an electride, count as an atom's unless the density has a maximum there.", "The values leave out spin–orbit coupling."], "caution": "The crystal's structure or ground state is in some doubt; see the notes after the results.", "values": {"mean_charges_e": {"W": 1.12, "Ni": 0.17, "Pt": -0.6}, "charges_of_unlike_sites_e": {"Ni1": 0.07, "Ni2": 0.27, "Pt1": -0.45, "Pt2": -0.67}, "mean_basin_volumes_Å3": {"W": 13.0, "Ni": 10.2, "Pt": 16.5}}, "structure": {"cell": {"a": 8.156, "b": 3.771, "c": 7.614, "beta": 117.83}, "sites": [["W", "2a", 0, 0, 0], ["Ni", "4i", 0.2489, 0, 0.8786], ["Ni", "4i", 0.2524, 0, 0.3692], ["Pt", "2c", 0, 0, 0.5], ["Pt", "4i", 0.4964, 0, 0.7571]], "relaxed_in": "r²SCAN", "starting_structure": "a calculated one from the Alexandria database"}, "ground_state": {"method": "r²SCAN", "program": "our DFT code", "energy_above_hull_meV_per_atom": 44, "magnetic_order": "antiferromagnetic", "kind_of_order_is_decided_in_this_method": false}, "notes_on_the_results": {"notes": ["The remaining notes are on the crystal's structure and ground state.", "The magnetic order is undecided, since the lowest states are too close to rank with confidence. DFT often gives a metal weak moments that the real one lacks, so this one's may not be real."]}, "run_times": {"this_property": ["Our DFT code, r²SCAN single point with Bader charges (16 atoms, 480 k-points, spin-polarised): 74 s on 16 vCPUs (AMD EPYC)."]}}